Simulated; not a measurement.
{"formula": "Pt2Cu3Zn", "space_group": "P2_1/m", "property": "optical response and colour of a metal", "method": {"name": "r²SCAN", "program": "dft", "known_error": "In our tests on 21 metals, its reflectance near 633 nm missed the measured one by 4 percentage points in the median, but by 19 to 28 in copper, TiN and AuAl₂, and in an earlier test by 38 in VN."}, "notes": ["The spectrum is that of independent particles, without local fields or spin–orbit coupling. The free electrons' damping isn't calculated, but taken as 0.1 eV. The transitions between bands are smeared by 0.1 eV, and their lifetimes, which would smooth peaks and dips, are left out.", "A reflectance is a flat surface's at normal incidence, and the colour is that of its mirror reflection in daylight. They and ε are means over polarisations. The film is free-standing and has that mean ε, and the sunlight is AM1.5G. The sphere is far smaller than the wavelength, and a value for a range is a mean over photon energy.", "r²SCAN puts the filled d bands of Cu too high, so any transitions from them begin too low, in a true metal by some tenths of an eV.", "The lowest plasmon is taken as the first energy at which ε₁ rises through zero with an ε₂ under 2, or under 5 if that zero is sharp."], "values": {"unscreened_plasma_energy_of_free_electrons_eV": 5.91, "least_unscreened_plasma_energy_over_polarisations_eV": 5.64, "polarisation_of_plasmon_and_onset": "in the direction in which the crystal conducts best", "lowest_plasmon_eV": null, "interband_onset_eV": null, "reflectance_percent": {"450 nm": 53, "550 nm": 59, "633 nm": 65, "650 nm": 66}, "permittivity_at_633_nm": {"ε1": -9.9, "ε2": 16}, "interband_ε2": {"0.5 eV": 79, "0.75 eV": 37, "1 eV": 31, "1.25 eV": 26, "1.5 eV": 23, "2 eV": 15, "3 eV": 10, "5 eV": 6.0}, "plasmonic_quality_−ε1/ε2_at_633_nm": 0.62, "colour_CIELAB": {"L*": 82, "a*": 2, "b*": 6, "C*": 6}, "sunlight_absorbed_by_an_opaque_piece_percent": 32, "daylight_through_a_10_nm_film_percent": 29, "width_of_hyperbolic_range_eV": 0.0, "absorption_of_a_small_sphere_in_water_um2_per_um3": {"400 to 700 nm": 20, "700 to 1350 nm": 4.3}, "mean_interband_ε2_from_800_to_2500_nm": 34}, "structure": {"cell": {"a": 5.273, "b": 3.78, "c": 7.902, "beta": 91.3}, "sites": [["Pt", "2e", 0.1351, 0.25, 0.4074], ["Pt", "2e", 0.6382, 0.25, 0.0919], ["Cu", "2e", 0.1329, 0.25, 0.0789], ["Cu", "2e", 0.6153, 0.25, 0.751], ["Cu", "2e", 0.6239, 0.25, 0.4223], ["Zn", "2e", 0.1162, 0.25, 0.7476]], "relaxed_in": "r²SCAN", "starting_structure": "a calculated one from the Alexandria database"}, "ground_state": {"method": "r²SCAN", "program": "dft", "energy_above_hull_meV_per_atom": 47, "magnetic_order": "none"}, "notes_on_the_results": {"notes": ["The free electrons' plasma energy is 5.91 eV (6.4 at 24° from c, 5.7 at 23° from a and 5.6 along b). The plasmon is given for light polarised in the direction in which the crystal conducts best. That polarisation's ε₁ first rises through zero at 8.47 eV, but with an ε₂ of 3.3 that is too damped to count as a plasmon. With such a loss a zero counts only if its width is under a fifth of its energy, and this one's width is 8.08 eV. That polarisation has no plasmon up to 24 eV.", "For light polarised in the direction in which the crystal conducts best, the ε₂ of the transitions between bands is already over 1 at 0.3 eV, the lowest energy that is looked at, so no onset is given.", "At 633 nm, depending on the polarisation, the reflectance runs from 63 to 67%, a contrast of 4 points.", "The absorption of a small sphere of it in water has no strong, clear peak between 0.5 and 5 eV, but rises to 68 μm² per μm³ by 5 eV. The sphere's plasmon needs ε₁ near −3.5 and a small ε₂.", "From 6.95 eV to 8 eV, the highest that is looked at, ε₁ is negative for one polarisation and positive for another, and that is the widest of several such stretches. But to count as hyperbolic it has to be larger in size than ε₂ in both, and no such range is 0.05 eV wide. Within that stretch it comes nearest at 7.56 eV, where ε is −0.30 + 4.0i at 26° from a and 0.30 + 4.1i at 25° from c."]}, "run_times": {"this_property": ["r²SCAN single point with independent-particle optics (12 atoms, 400 k-points, 200-point k-mesh for the optics, 178 bands, k·p interpolation between the k-points): 1.8 min on 16 vCPUs (Intel Xeon)."]}}